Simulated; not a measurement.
{"material": "amorphous Al₀.₆La₀.₄O₁.₅ on monolayer MoS₂", "family": "amorphous insulators on monolayer channels", "design": {"channel": "MoS2", "host": "Al", "guest": "La", "share": 0.4, "nitrogen": 0}, "what": "one periodic stack of amorphous Al₀.₆La₀.₄O₁.₅ and monolayer MoS₂, with two interfaces", "formula": "Al29La19Mo12H8O76S24", "method": "A stack is periodic, with one perfect trigonal prismatic sheet of 12 formula units between the two faces of a film of the insulator. The film was melted and quenched alone by the learned potential PET-MAD, with every mass set to 25 u, and four hydrogens on each face, which extra anions balance (two H₂O in an oxide). Restraints kept it within 21 Å, the anions apart, and each hydrogen on an anion near its face. That potential, with D3's dispersion, laid the sheet on the film and set the stack's height. Then r²SCAN+rVV10 relaxed its atoms for up to about eight steps at Γ, and r²SCAN at one other k-point lined up the sheet and the film's middle by the potentials at their atoms. The insulator's edges are medians over 6 cells of the glass alone, which PET-MAD quenched and r²SCAN relaxed. They are from PBE0 with 1/ε∞ of exact exchange, in one snapshot of PET-MAD's zero-point and 300 K vibrations. The sheet is cut from the 2H crystal, as r²SCAN+rVV10 relaxes that. Its edges are the free sheet's in HSE06, each moved as spin–orbit coupling moves r²SCAN's. The code is our DFT code, but for the crystal, the spin–orbit shifts and the glass's ε∞, which are VASP's.", "check_against_measurements": {"summary": "This method failed its check, against 20 barriers for holes by photoemission on MoS₂ and WS₂ of one or more layers. A change of insulator was 1.31 eV off (root mean square), where 0.5 was allowed and predicting no change gives 1.28. The values were 1.0 eV off, and the worst, one each of TiO₂ and ZnO, 2.5 eV. Three changes of channel on silica were 0.95 eV off, against 0.57. Six conduction edges by internal photoemission were from 0.4 eV too low to 1.4 eV too high. These figures are from before hydrogen was tethered to the anions in the melt. The channel's gap, which the barrier for electrons subtracts, is unchecked, as are the density, the permittivity and the bonds.", "properties": {}}, "caveats": ["The barriers rest on the dipoles of the film's faces, which the potential and the assumed amount of hydrogen set, and the standard errors leave that out. The potential feels no long-range field, and nothing keeps a film unpolarised. So a stack's barriers are for the film's middle, between faces whose own can differ by 2 eV. An insulator that is grown on a sheet may meet it quite differently, and its screening of the sheet's gap isn't included.", "A stack has a gap if r²SCAN gives it over 0.3 eV at its one k-point. The others are averaged in, and the mean is unsound if they are the majority.", "By our own rule, a cell is partly crystallised if its cations' strongest Bragg peak is over half a perfect crystal's. Glassy ones have 0.15 to 0.4 of it, and some lie between.", "The hybrid's gaps of these glasses can miss those of real films by about 2 eV either way. Silica's is 9.9 eV against a measured 8.9 (Afanas'ev and Stesmans, 2000).", "The quick quench leaves defects in some films, such as molecules of water, or silicon with under four anions."], "against_photoemission": "This very pair wasn't compared. In the check's Al₂O₃ on monolayer MoS₂, the insulator's conduction edge over the channel's valence edge is 0.31 eV above one group's measured value, and the barrier for holes is 0.61 eV below one group's measured value. In the check's Al₂O₃ on multilayer MoS₂, the barrier for holes is within 0.1 eV of the median of 2 series of measurements (whose values span 0.0 eV). In the check's Al₀.₇₁Hf₀.₂₉O₁.₆₅ on multilayer MoS₂, the barrier for holes is 0.25 eV below one group's measured value. This design may miss by another amount.", "this_stack": {"electron_barrier_ev": 3.607, "hole_barrier_ev": 0.629, "r2scan_gap_at_one_k_point_ev": 1.459}, "mean_of_all_stacks": {"electron_barrier_ev": 3.231, "hole_barrier_ev": 1.006, "percent_with_a_gap": 100.0}, "partly_crystallised": false, "strongest_bragg_peak_of_the_cations": 0.281, "closest_pair_across_without_hydrogen": {"atoms": "S–O", "angstrom": 2.85}, "hydrogens_on_no_anion": 0, "oxygens_with_two_or_more_hydrogens": 0, "quench_ps": 14.7, "structure_from_learned_potential": {"lattice_angstrom": [[11.0, 0.0, 0.0], [-5.5, 9.526, 0.0], [0.0, 0.0, 25.213]], "sites_fractional": [["Mo", 0.1643, 0.6798, 0.0645], ["S", 0.8324, 0.3461, 0.0019], ["S", 0.8303, 0.3457, 0.1257], ["Mo", 0.3338, 0.0136, 0.0638], ["S", 0.9976, 0.677, 0.0028], ["S", 0.9958, 0.6781, 0.1254], ["Mo", 0.1645, 0.1805, 0.0643], ["S", 0.8313, 0.8463, 0.0021], ["S", 0.8303, 0.8457, 0.1259], ["Mo", 0.3322, 0.5135, 0.0634], ["S", 0.9979, 0.1794, 0.0026], ["S", 0.9973, 0.1786, 0.1261], ["Mo", 0.4994, 0.846, 0.0636], ["S", 0.1624, 0.5123, 0.0036], ["S", 0.1655, 0.5137, 0.1259], ["Mo", 0.5, 0.3459, 0.0631], ["S", 0.1666, 0.0153, 0.0036], ["S", 0.1642, 0.0118, 0.1247], ["Mo", 0.6657, 0.6792, 0.0635], ["S", 0.3312, 0.3458, 0.0018], ["S", 0.3341, 0.348, 0.1244], ["Mo", 0.8313, 0.0122, 0.064], ["S", 0.4991, 0.6795, 0.0018], ["S", 0.4997, 0.6788, 0.1247], ["Mo", 0.666, 0.1791, 0.0634], ["S", 0.3311, 0.8455, 0.0023], ["S", 0.3332, 0.8473, 0.1255], ["Mo", 0.8306, 0.5115, 0.0638], ["S", 0.4995, 0.1787, 0.0015], ["S", 0.5013, 0.1805, 0.1245], ["Mo", 0.9965, 0.8446, 0.064], ["S", 0.6661, 0.5131, 0.0019], ["S", 0.6648, 0.5125, 0.1255], ["Mo", 0.9966, 0.3448, 0.0647], ["S", 0.6659, 0.0123, 0.0021], ["S", 0.6655, 0.0127, 0.1257], ["O", 0.1819, 0.7713, 0.3781], ["O", 0.1586, 0.1168, 0.8477], ["O", 0.603, 0.164, 0.5851], ["Al", 0.0172, 0.5987, 0.6207], ["O", 0.7248, 0.4391, 0.6419], ["Al", 0.4329, 0.9728, 0.7125], ["O", 0.1778, 0.1267, 0.7381], ["O", 0.9249, 0.5282, 0.56], ["O", 0.9834, 0.5947, 0.3083], ["Al", 0.9724, 0.7915, 0.844], ["O", 0.1873, 0.1975, 0.3071], ["O", 0.3848, 0.7969, 0.7568], ["O", 0.999, 0.4969, 0.4184], ["O", 0.1131, 0.617, 0.775], ["O", 0.3197, 0.5898, 0.6554], ["O", 0.25, 0.7741, 0.8608], ["Al", 0.5875, 0.1089, 0.3122], ["O", 0.1921, 0.3532, 0.2332], ["Al", 0.2364, 0.2152, 0.3751], ["Al", 0.3607, 0.7378, 0.6099], ["Al", 0.0089, 0.7486, 0.2734], ["Al", 0.8349, 0.7967, 0.5149], ["Al", 0.4459, 0.5108, 0.3409], ["O", 0.0934, 0.9092, 0.3118], ["Al", 0.9883, 0.0361, 0.4501], ["O", 0.9877, 0.7221, 0.6573], ["O", 0.6437, 0.5395, 0.724], ["La", 0.0601, 0.1792, 0.5661], ["O", 0.6401, 0.7794, 0.7554], ["La", 0.5127, 0.2014, 0.4303], ["La", 0.1934, 0.567, 0.2738], ["Al", 0.3606, 0.8496, 0.4959], ["O", 0.2079, 0.2974, 0.6521], ["O", 0.1231, 0.3603, 0.8153], ["O", 0.347, 0.9928, 0.7694], ["Al", 0.0546, 0.2363, 0.2754], ["O", 0.9664, 0.1994, 0.7202], ["O", 0.2804, 0.0891, 0.3906], ["La", 0.4124, 0.287, 0.7042], ["O", 0.5109, 0.3588, 0.4868], ["O", 0.8387, 0.7023, 0.2551], ["La", 0.0466, 0.505, 0.8606], ["O", 0.4875, 0.9783, 0.4535], ["O", 0.8639, 0.8662, 0.837], ["Al", 0.0754, 0.1457, 0.6894], ["O", 0.7453, 0.7267, 0.6343], ["O", 0.1491, 0.7564, 0.2354], ["O", 0.7399, 0.3387, 0.7491], ["O", 0.4455, 0.7279, 0.2465], ["La", 0.6981, 0.0673, 0.5253], ["O", 0.8374, 0.8794, 0.3482], ["Al", 0.687, 0.7941, 0.8293], ["O", 0.7636, 0.8915, 0.5486], ["Al", 0.6455, 0.7316, 0.5797], ["O", 0.3377, 0.6886, 0.4699], ["O", 0.0511, 0.1144, 0.3875], ["O", 0.4134, 0.238, 0.8014], ["La", 0.8775, 0.266, 0.3959], ["Al", 0.7555, 0.735, 0.3924], ["O", 0.2428, 0.4154, 0.5502], ["O", 0.845, 0.2656, 0.8449], ["O", 0.3445, 0.5926, 0.3395], ["O", 0.2711, 0.5347, 0.8927], ["O", 0.5974, 0.7117, 0.4263], ["O", 0.5727, 0.6114, 0.8337], ["O", 0.9391, 0.0565, 0.2695], ["Al", 0.2388, 0.8019, 0.7916], ["O", 0.8999, 0.61, 0.8353], ["La", 0.6255, 0.1982, 0.8122], ["La", 0.1715, 0.4726, 0.7238], ["O", 0.986, 0.4765, 0.6731], ["O", 0.0127, 0.3393, 0.3134], ["Al", 0.5523, 0.5969, 0.7628], ["O", 0.3496, 0.1793, 0.2214], ["Al", 0.658, 0.548, 0.6547], ["Al", 0.1559, 0.9392, 0.5308], ["La", 0.4575, 0.8119, 0.3842], ["Al", 0.5643, 0.8823, 0.7692], ["O", 0.4689, 0.6701, 0.5765], ["La", 0.1027, 0.5562, 0.5056], ["La", 0.7145, 0.484, 0.3007], ["O", 0.9783, 0.8354, 0.558], ["O", 0.4576, 0.414, 0.2866], ["La", 0.771, 0.2463, 0.6648], ["La", 0.7075, 0.8394, 0.2712], ["O", 0.0738, 0.8669, 0.9014], ["Al", 0.3344, 0.47, 0.613], ["O", 0.6542, 0.9939, 0.3217], ["La", 0.9373, 0.1344, 0.8108], ["O", 0.7276, 0.2617, 0.4741], ["La", 0.4491, 0.5321, 0.483], ["O", 0.839, 0.6281, 0.3853], ["O", 0.6277, 0.6315, 0.3357], ["O", 0.608, 0.2212, 0.2581], ["O", 0.6742, 0.2564, 0.3578], ["Al", 0.0031, 0.6316, 0.3791], ["Al", 0.2433, 0.94, 0.3526], ["O", 0.6856, 0.6332, 0.5315], ["O", 0.4405, 0.8926, 0.5585], ["Al", 0.0036, 0.005, 0.3258], ["La", 0.3347, 0.3883, 0.8463], ["Al", 0.2361, 0.0634, 0.7916], ["La", 0.685, 0.3951, 0.547], ["O", 0.4004, 0.8817, 0.6525], ["O", 0.4145, 0.9914, 0.333], ["O", 0.1073, 0.8684, 0.7956], ["O", 0.6129, 0.042, 0.7366], ["O", 0.8773, 0.8502, 0.4497], ["O", 0.9996, 0.0085, 0.6439], ["O", 0.9198, 0.1406, 0.4735], ["La", 0.8906, 0.5774, 0.7401], ["Al", 0.4286, 0.0281, 0.6057], ["O", 0.4578, 0.1211, 0.6728], ["Al", 0.31, 0.2936, 0.2533], ["O", 0.8771, 0.2008, 0.5896], ["O", 0.3665, 0.3831, 0.3931], ["O", 0.1893, 0.8215, 0.4959], ["O", 0.6478, 0.9325, 0.8321], ["O", 0.1834, 0.6639, 0.5896], ["O", 0.1184, 0.0595, 0.4959], ["O", 0.4889, 0.4599, 0.6269], ["O", 0.2861, 0.0338, 0.5769], ["Al", 0.9378, 0.8334, 0.6276], ["O", 0.3783, 0.4677, 0.7561], ["H", 0.5266, 0.1945, 0.2355], ["H", 0.4469, 0.7601, 0.2107], ["H", 0.2053, 0.8269, 0.2098], ["H", 0.2816, 0.1073, 0.1988], ["H", 0.3314, 0.6257, 0.908], ["H", 0.0282, 0.8483, 0.9352], ["H", 0.2192, 0.8239, 0.884], ["H", 0.1313, 0.0484, 0.8766]]}, "structure_after_r2scan": {"lattice_angstrom": [[11.0, 0.0, 0.0], [-5.5, 9.526, 0.0], [0.0, 0.0, 25.213]], "sites_fractional": [["Mo", 0.1596, 0.6945, 0.0652], ["S", 0.8284, 0.3616, 0.0023], ["S", 0.8251, 0.3596, 0.1269], ["Mo", 0.3276, 0.0286, 0.0642], ["S", 0.9922, 0.6911, 0.0034], ["S", 0.9911, 0.6933, 0.1264], ["Mo", 0.1605, 0.1958, 0.065], ["S", 0.8271, 0.861, 0.0018], ["S", 0.8254, 0.8602, 0.1262], ["Mo", 0.3265, 0.5285, 0.0637], ["S", 0.9943, 0.196, 0.0027], ["S", 0.9925, 0.1936, 0.1267], ["Mo", 0.494, 0.861, 0.0637], ["S", 0.1577, 0.528, 0.0032], ["S", 0.1613, 0.5291, 0.1273], ["Mo", 0.4937, 0.361, 0.0633], ["S", 0.1613, 0.0306, 0.0033], ["S", 0.1588, 0.0265, 0.1258], ["Mo", 0.66, 0.6939, 0.0635], ["S", 0.3257, 0.3612, 0.0016], ["S", 0.3295, 0.3638, 0.1252], ["Mo", 0.827, 0.0275, 0.064], ["S", 0.4931, 0.6943, 0.0014], ["S", 0.4943, 0.6942, 0.1253], ["Mo", 0.6608, 0.1939, 0.0635], ["S", 0.3256, 0.8607, 0.0024], ["S", 0.3289, 0.8626, 0.1261], ["Mo", 0.8256, 0.5262, 0.0647], ["S", 0.4938, 0.1937, 0.0014], ["S", 0.4961, 0.1955, 0.1249], ["Mo", 0.9926, 0.8603, 0.0643], ["S", 0.6609, 0.5275, 0.0017], ["S", 0.6584, 0.5268, 0.1261], ["Mo", 0.9933, 0.3615, 0.0653], ["S", 0.6608, 0.0272, 0.0017], ["S", 0.6602, 0.027, 0.126], ["O", 0.1832, 0.7621, 0.3737], ["O", 0.1609, 0.1148, 0.8493], ["O", 0.6043, 0.1608, 0.585], ["Al", 0.02, 0.5971, 0.6201], ["O", 0.7287, 0.438, 0.6424], ["Al", 0.4356, 0.9694, 0.7127], ["O", 0.1805, 0.1246, 0.7394], ["O", 0.9279, 0.5275, 0.5594], ["O", 0.9791, 0.5866, 0.3074], ["Al", 0.9758, 0.7898, 0.8449], ["O", 0.187, 0.1915, 0.3056], ["O", 0.3886, 0.7959, 0.7575], ["O", 0.003, 0.4906, 0.4169], ["O", 0.1167, 0.616, 0.7757], ["O", 0.3219, 0.587, 0.6555], ["O", 0.2579, 0.7715, 0.862], ["Al", 0.5885, 0.102, 0.3112], ["O", 0.1902, 0.347, 0.2318], ["Al", 0.238, 0.2067, 0.3739], ["Al", 0.3626, 0.7346, 0.6098], ["Al", 0.0076, 0.7405, 0.2716], ["Al", 0.8363, 0.7937, 0.5147], ["Al", 0.4492, 0.5034, 0.3406], ["O", 0.0969, 0.9038, 0.3078], ["Al", 0.9897, 0.0318, 0.4493], ["O", 0.9916, 0.7208, 0.6569], ["O", 0.6453, 0.5359, 0.7242], ["La", 0.0641, 0.1756, 0.5668], ["O", 0.6436, 0.7761, 0.756], ["La", 0.5113, 0.1975, 0.4308], ["La", 0.1901, 0.5596, 0.2777], ["Al", 0.3618, 0.8455, 0.4959], ["O", 0.2108, 0.2947, 0.6528], ["O", 0.1227, 0.3574, 0.8154], ["O", 0.3515, 0.9927, 0.7697], ["Al", 0.0523, 0.2287, 0.274], ["O", 0.9689, 0.1963, 0.7207], ["O", 0.2817, 0.0794, 0.3876], ["La", 0.415, 0.2841, 0.7039], ["O", 0.5098, 0.3532, 0.4879], ["O", 0.8387, 0.6942, 0.2519], ["La", 0.0439, 0.4974, 0.8594], ["O", 0.4878, 0.9728, 0.4525], ["O", 0.8666, 0.8638, 0.8384], ["Al", 0.0789, 0.1432, 0.6902], ["O", 0.7477, 0.7241, 0.6339], ["O", 0.1449, 0.7425, 0.2332], ["O", 0.7459, 0.3374, 0.7496], ["O", 0.4454, 0.7324, 0.2486], ["La", 0.7007, 0.0658, 0.5255], ["O", 0.8428, 0.8704, 0.3468], ["Al", 0.6896, 0.7911, 0.8298], ["O", 0.764, 0.8877, 0.548], ["Al", 0.6468, 0.7284, 0.5795], ["O", 0.3391, 0.6844, 0.47], ["O", 0.0531, 0.1064, 0.3862], ["O", 0.4159, 0.2359, 0.8037], ["La", 0.8738, 0.2575, 0.3961], ["Al", 0.7581, 0.7289, 0.3924], ["O", 0.2447, 0.4121, 0.5502], ["O", 0.8454, 0.2608, 0.8485], ["O", 0.346, 0.5826, 0.3402], ["O", 0.2724, 0.534, 0.8963], ["O", 0.598, 0.7055, 0.4242], ["O", 0.5741, 0.6084, 0.8345], ["O", 0.9398, 0.0485, 0.2676], ["Al", 0.2435, 0.8008, 0.7925], ["O", 0.9034, 0.6089, 0.8368], ["La", 0.625, 0.194, 0.8115], ["La", 0.1716, 0.4682, 0.723], ["O", 0.9887, 0.4753, 0.6727], ["O", 0.0095, 0.3311, 0.3118], ["Al", 0.5546, 0.5932, 0.7635], ["O", 0.3415, 0.1707, 0.219], ["Al", 0.6607, 0.5458, 0.655], ["Al", 0.1579, 0.936, 0.5303], ["La", 0.4578, 0.8054, 0.3847], ["Al", 0.5679, 0.8796, 0.7694], ["O", 0.4695, 0.6647, 0.5764], ["La", 0.1039, 0.5476, 0.5059], ["La", 0.7156, 0.4761, 0.3009], ["O", 0.9803, 0.8345, 0.5578], ["O", 0.459, 0.4095, 0.2844], ["La", 0.7719, 0.2426, 0.6646], ["La", 0.7068, 0.8322, 0.2731], ["O", 0.074, 0.8672, 0.9036], ["Al", 0.3386, 0.4692, 0.6127], ["O", 0.6607, 0.9927, 0.3237], ["La", 0.9373, 0.1306, 0.811], ["O", 0.7274, 0.2586, 0.4733], ["La", 0.4509, 0.5274, 0.4834], ["O", 0.8406, 0.6214, 0.3859], ["O", 0.6308, 0.6237, 0.3349], ["O", 0.6095, 0.2096, 0.2548], ["O", 0.6702, 0.2509, 0.3562], ["Al", 0.0039, 0.6246, 0.3786], ["Al", 0.2455, 0.932, 0.3491], ["O", 0.6867, 0.6298, 0.5311], ["O", 0.4425, 0.8893, 0.5583], ["Al", 0.0073, 0.9991, 0.324], ["La", 0.3349, 0.3864, 0.8459], ["Al", 0.2411, 0.0633, 0.793], ["La", 0.6869, 0.3925, 0.5474], ["O", 0.402, 0.8785, 0.6526], ["O", 0.4138, 0.9806, 0.3277], ["O", 0.114, 0.8681, 0.7982], ["O", 0.6169, 0.0384, 0.7363], ["O", 0.8778, 0.8457, 0.4492], ["O", 0.0032, 0.0059, 0.6446], ["O", 0.9193, 0.1357, 0.4714], ["La", 0.8939, 0.5752, 0.7395], ["Al", 0.4305, 0.0243, 0.6058], ["O", 0.4645, 0.1197, 0.6733], ["Al", 0.3088, 0.2891, 0.2525], ["O", 0.8803, 0.1978, 0.5889], ["O", 0.3716, 0.3733, 0.3916], ["O", 0.1914, 0.8196, 0.4945], ["O", 0.6501, 0.929, 0.8326], ["O", 0.1857, 0.6608, 0.5891], ["O", 0.1204, 0.0565, 0.4951], ["O", 0.4917, 0.4567, 0.6269], ["O", 0.2866, 0.0288, 0.5772], ["Al", 0.9404, 0.8312, 0.6274], ["O", 0.3801, 0.4645, 0.7569], ["H", 0.5245, 0.1842, 0.2349], ["H", 0.4444, 0.7924, 0.2208], ["H", 0.2181, 0.8214, 0.2147], ["H", 0.2633, 0.0783, 0.2129], ["H", 0.321, 0.6349, 0.8926], ["H", 0.0172, 0.8506, 0.9345], ["H", 0.229, 0.8218, 0.8857], ["H", 0.1301, 0.0428, 0.8771]]}, "definitions": "The barrier for holes is the channel's valence edge less the insulator's, and that for electrons is the insulator's conduction edge less the channel's. By our own rule, the glass's valence edge passes over one filled level for every 20 anions, which in oxides usually puts it 0.2 to 0.7 eV under the highest, and with nitrogen can put it further. Its conduction edge passes over up to as many empty levels that are spread over fewer than ten atoms.", "run_times": ["r²SCAN and HSE06 on the channel in our DFT code, 2 runs (3 to 12 atoms): 8 to 30 s each on 16 vCPUs (AMD EPYC, Intel Xeon).", "melt, quench and vibrations of the glass with PET-MAD, 6 runs (105 atoms): 1,071 to 1,302 s each on 4 vCPUs (Intel Xeon).", "r²SCAN relaxation of the glass in our DFT code, 6 runs (105 atoms): 210 to 512 s each on 16 vCPUs (AMD EPYC, Intel Xeon).", "levels of the glass in our DFT code, once with HSE06 and twice with dielectric-dependent PBE0, 6 runs (105 atoms): 208 to 375 s each on 16 vCPUs (AMD EPYC).", "melt and quench of the film with PET-MAD, 16 runs (132 atoms): 715 to 2,757 s each on 4 vCPUs (AMD EPYC, Intel Xeon).", "relaxation of the sheet on the film with PET-MAD and D3, 16 runs (168 atoms): 293 to 1,116 s each on 4 vCPUs (AMD EPYC, Intel Xeon).", "r²SCAN+rVV10 relaxation of the stack in our DFT code, 16 runs (168 atoms): 71 to 252 s each on 16 vCPUs (AMD EPYC, Intel Xeon)."]}